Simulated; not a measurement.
{"formula": "Na2Ti6O13", "space_group": "C2/m", "property": "the band gap in LAK, TASK, mTASK or HLE17, semilocal stand-ins for a hybrid", "method": {"name": "a meta-GGA made for gaps, starting from the crystal as relaxed in r²SCAN", "program": "VASP 6.6.1", "settings": {"functional": "HLE17"}, "run_in": "HLE17", "in_general": "Each meta-GGA is self-consistent on the ground state's structure and magnetic order, without spin–orbit coupling. Against measured gaps, our mean signed errors for s–p semiconductors and for insulators over 4.5 eV were: TASK +0.1 and −0.5 eV, mTASK +0.4 and +0.5, LAK −0.2 and −2.4, HLE17 −0.3 and −1.7, and r²SCAN −0.6 and −2.5. All were low for oxides with empty d shells, and TASK averaged −0.7 in oxides and fluorides. VASP gives the levels, and our own scripts find the band edges. Any check in GPAW calls Libxc through a wrapper of our own for LAK and HLE17, and makes some of its PAW files afresh.", "caveats": ["HLE17's authors scaled its exchange and correlation empirically, partly to match semiconductors' measured band gaps, and this crystal may have been among those used."]}, "values": {"band_gap_in_HLE17_in_eV": 3.06, "excess_of_the_least_direct_gap_over_the_band_gap_in_HLE17_in_eV": 0}, "structure": {"cell": {"a": 15.103, "b": 3.727, "c": 9.204, "beta": 98.97}, "sites": [["Na", "4i", 0.4618, 0, 0.2667], ["Ti", "4i", 0.1148, 0, 0.0956], ["Ti", "4i", 0.1655, 0, 0.4356], ["Ti", "4i", 0.227, 0, 0.7696], ["O", "2a", 0, 0, 0], ["O", "4i", 0.0699, 0, 0.2917], ["O", "4i", 0.1262, 0, 0.6141], ["O", "4i", 0.1625, 0, 0.9127], ["O", "4i", 0.2407, 0, 0.2464], ["O", "4i", 0.2974, 0, 0.571], ["O", "4i", 0.3557, 0, 0.8819]], "relaxed_in": "r²SCAN", "starting_structure": "a measured one from the Crystallography Open Database"}, "notes_on_the_results": {"notes": ["Band gap in HLE17, by VASP, on the structure that r²SCAN gave: 3.06 eV, direct, at a point near k = (1, 0.36, 0). Here k is in the reciprocal axes of the conventional cell.", "Band gap in r²SCAN itself, by our DFT code in the ground state: 3.46 eV, direct, at a point near k = (1, 0.34, 0)."]}, "run_times": {"this_calculation": ["VASP, HLE17 ground state and band-edge search (21 atoms, 48 k-points): 13 min on 16 vCPUs (Intel Xeon)."]}}